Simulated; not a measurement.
{"property": "migration barrier of a dopant or an impurity", "host": "WS2", "host_structure": "bulk 2H", "guest": "Ag", "defect": "interstitial Ag", "charge": 1, "unpaired_electrons": 0, "choice_of_charge": "A rough first look in r²SCAN tried the charges +2, +1 and 0, and set aside +2, for which it had no lowest form that held its carriers. This one was taken as the lowest of the rest over part of the gap. It needn't be the stable one at a given Fermi level.", "definition": "The highest point of the lowest path that was found on which the guest can travel without end in at least one direction, counted from the defect's lowest form (a form is a relaxed local minimum), at a fixed charge and spin. As for diffusion in equilibrium, the path needn't pass through that form, though a guest that starts there has to get out of it first. The guest may take a host atom's site while that atom stays beside it (within 3.3 Å for the lowest form, unless the path has a lower one, and about 4.7 Å on the way, or 0.3 Å more in the larger cell). It leaves out the energy to form the defect, and any trapping at others.", "method": "Plane-wave PAW DFT in our DFT code, on the host's measured lattice (Schutte et al., 1987, doi:10.1016/0022-4596(87)90057-0), with the supercell fixed and all atoms free, but for one far atom in each layer, whose two coordinates along the layer were fixed to keep the layers in register. Forms were relaxed from many starts and joined by climbing-image elastic bands, in r²SCAN at 420 eV, in 72 sites with one mean-value k-point. The search then went on from its low forms and hops in 192 sites with one mean-value k-point. In all it took 67 relaxations and 30 bands in r²SCAN. r²SCAN's barrier is from single points on the deciding structures, at 520 eV with 2×2×2 k-points. HSE06's adds to each of those the change from r²SCAN to HSE06 in the 72-site cell, where both relaxed the forms and the bands. HSE06 had no search of its own. The barrier has no spin polarisation. Single points at 420 eV, with the searches' k-points, then tested the lowest form and the highest saddle against r²SCAN's triplet and, if that lay under 2.5 eV above, against a start with opposite spins. Warnings about magnetism can come from those. A charged cell has a uniform background, and no correction, which would nearly cancel in a barrier. There is no zero-point, thermal, spin–orbit or added dispersion term.", "known_errors": "Against measured barriers of interstitials, r²SCAN missed 13 in covalent semiconductors, mostly silicon, by 0.11 eV on average (at worst 0.75 too low); 5 of H, Li and He in TiO₂, SnO₂ and In₂O₃ by 0.42 eV on average (at worst 1.15 too low); and 10 loosely measured ones, most in nitrides, by 0.43 eV on average (at worst 1.15 too low). HSE06 did about as well. None was of a halogen or in HfO₂, ZrO₂ or Al₂O₃, and a measured barrier can include trapping or be along a harder direction. The search can miss a lower form or path. A second one, with other random starts and twice the effort, moved 3 of 97 barriers by over 0.1 eV. VASP, on the same structures, came within 0.02 eV of 18 r²SCAN barriers of closed-shell defects in hosts with a gap, on average, and 0.11 at worst.", "migration_barrier_eV": {"r2SCAN": 0.55, "HSE06": 0.48}, "r2SCAN_barrier_is_for_travel": "within the (0 0 1) plane", "directions": {"about": "These are r²SCAN's as relaxed, and those by extent count from form A. Directions and planes are in the conventional cell, and stand for their equivalents, which together may span more dimensions than one path does. All but the lowest had a lighter search, and so are upper bounds.", "r2SCAN_barriers_by_extent_of_travel_eV": {"within the (0 0 1) plane": 0.55}}, "path": {"about": "Structures and energies here are r²SCAN's as relaxed, before the final single points, and energies count from form A. A letter stands for all of a form's copies by symmetry, and a hop may be taken either way. Up to five of the lowest forms are listed, with those on the path. Other atoms than those named may lie well off their sites.", "forms": {"A": {"r2SCAN_energy_eV": 0.0, "is": "Ag between the sites. Nearest to the guest are 6 S at 2.50 to 2.51 Å."}, "B": {"r2SCAN_energy_eV": 0.44, "is": "Ag between the sites. Nearest to the guest are 4 S at 2.20 to 2.40 Å."}, "C": {"r2SCAN_energy_eV": 3.95, "is": "Ag 0.4 Å from a site of S, with a displaced S atom 2.4 Å from it. Nearest to the guest are 1 S at 2.38 Å and 3 W at 2.75 to 2.96 Å."}}, "hops": [{"hop": 1, "between": ["A", "B"], "largest_moves": "Ag by 1.9 Å", "r2SCAN_energies_along_it_eV": [0.0, 0.25, 0.55, 0.49, 0.44], "is_the_highest": true}], "a_sequence_of_hops_that_repeats": [1, 1], "at_the_highest_saddle": "Nearest to the guest are 3 S at 2.22 to 2.33 Å."}, "r2SCAN_as_relaxed_by_sites_in_the_supercell_eV": {"72": 0.62, "192": 0.55, "72, for the larger cell's form and saddle": 0.62}, "structures": {"about": "The cells are the host's measured ones. The atoms are those within 4.5 Å of the guest, in Å from it, as r²SCAN relaxed them. The saddle needn't lie beside the lowest form.", "space_group": "P6_3/mmc (194)", "conventional_cell_ang": [[3.153, 0.0, 0.0], [-1.577, 2.731, 0.0], [0.0, 0.0, 12.323]], "supercell_ang": [[12.612, 0.0, 0.0], [-6.306, 10.922, 0.0], [0.0, 0.0, 24.646]], "lowest_form": ["Ag 0.00 0.00 0.00", "S 0.00 1.85 1.69", "S 1.60 -0.93 1.69", "S 1.61 0.93 -1.69", "S 0.00 -1.86 -1.69", "S -1.61 0.93 -1.69", "S -1.61 -0.93 1.69", "W 1.59 0.91 3.22", "W -1.59 0.91 3.22", "W 1.59 -0.92 -3.22", "W 0.00 1.83 -3.22", "W 0.00 -1.84 3.22", "W -1.59 -0.92 -3.22", "S 3.13 1.81 1.61", "S 3.14 -1.81 -1.61", "S -3.14 1.81 1.61", "S 0.00 3.62 -1.61", "S -3.14 -1.81 -1.61", "S 0.00 -3.63 1.61"], "highest_saddle": ["Ag 0.00 0.00 0.00", "S -0.61 0.36 2.10", "S -0.55 -1.64 -1.56", "S 1.15 1.30 -1.56", "S -2.12 1.22 -1.46", "W -0.53 0.31 -3.05", "S 0.97 -2.37 1.85", "S 2.54 0.35 1.85", "S 2.60 -1.50 -1.48", "S -2.13 -2.37 1.85", "S 1.00 3.04 1.85", "W -0.59 -1.52 3.49", "W 1.03 1.27 3.49", "W 1.06 -2.44 -3.07", "W 2.65 0.31 -3.07", "S -3.71 0.34 1.84", "S -2.15 3.05 1.84", "S -3.69 -1.52 -1.46", "S -0.53 3.95 -1.45", "W -2.21 1.28 3.48", "W -2.16 -2.44 -3.07", "W 1.04 3.09 -3.07"]}, "warnings_in_any_run_including_those_set_aside": {"cutoff_below_recommended": "The cutoff of 420 eV is below the recommended 500 eV.", "lost_moment": "An atom or the cell lost its initial magnetic moment.", "neb_end_point": "The last end point has a residual force of 0.053 eV/Å, so the barrier from this end point is underestimated.", "neb_electronic_states": "The barrier may be based on energies from two different electronic states.", "no_starting_moments": "The calculation may have missed a lower-energy magnetic state."}, "run_times": ["a first look at one charge, with several r²SCAN relaxations side by side, in our DFT code (73 atoms): 386 s on 16 vCPUs (AMD EPYC).", "a stretch of the search, which is many r²SCAN relaxations and elastic bands, in our DFT code, 2 runs (73 to 193 atoms): 3,376 to 3,432 s each on 16 vCPUs (AMD EPYC).", "r²SCAN single point, in our DFT code, 2 runs (73 atoms): 21 to 22 s each on 16 vCPUs (AMD EPYC).", "r²SCAN single point, at the higher cutoff and on the finer mesh, in our DFT code, 2 runs (193 atoms): 247 to 249 s each on 16 vCPUs (AMD EPYC).", "relaxations in r²SCAN and then in HSE06, in our DFT code (73 atoms): 64 s on 16 vCPUs (AMD EPYC).", "elastic bands in r²SCAN and then in HSE06, with their ends' relaxations, in our DFT code (73 atoms): 342 s on 16 vCPUs (AMD EPYC).", "HSE06 single point, in our DFT code (73 atoms): 70 s on 16 vCPUs (AMD EPYC).", "r²SCAN single points that test a closed shell against spin-polarised states, in our DFT code (193 atoms): 441 s on 16 vCPUs (AMD EPYC).", "r²SCAN and HSE06 single points that test a closed shell against spin-polarised states, in our DFT code, 2 runs (73 atoms): 315 to 453 s each on 16 vCPUs (AMD EPYC)."]}